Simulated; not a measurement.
{"formula": "Zr2AsPS2", "space_group": "Imm2", "property": "electric field gradients and quadrupole couplings", "method": {"name": "r²SCAN", "program": "dft", "known_error": "In our tests on 74 crystals, 83 quadrupole couplings of various elements lay typically 10% from the measured ones, and within 25% four times in five, though small ones can be far off."}, "notes": ["The gradients are for atoms at rest. Vzz is the tensor's principal value of largest size. A coupling is the size of eQVzz/h, for the isotope's tabulated quadrupole moment Q (Stone, IAEA, INDC(NDS)-0833, 2021)."], "caution": "Some of these results are doubtful; see the notes after them.", "values": {"sites": {"Zr": {"Vzz_1e21_V_per_m2": -2.35, "asymmetry": 0.61, "isotope": "91Zr", "quadrupole_coupling_size_MHz": 10.0, "highest_NQR_line_MHz": 2.83}, "As": {"Vzz_1e21_V_per_m2": 18.3, "asymmetry": 0.59, "Vzz_axis": "along c (towards a neighbouring P)", "isotope": "75As", "quadrupole_coupling_size_MHz": 138, "highest_NQR_line_MHz": 72.8}, "P": {"Vzz_1e21_V_per_m2": 8.56, "asymmetry": 0.31}, "S": {"Vzz_1e21_V_per_m2": -1.3, "asymmetry": 0.54, "isotope": "33S", "quadrupole_coupling_size_MHz": 2.19, "highest_NQR_line_MHz": 1.15}}}, "structure": {"cell": {"a": 3.608, "b": 12.44, "c": 5.01}, "sites": [["Zr", "4d", 0, 0.3637, 0], ["As", "2a", 0, 0, 0.2185], ["P", "2a", 0, 0, 0.7526], ["S", "4d", 0, 0.2874, 0.5009]], "relaxed_in": "r²SCAN", "starting_structure": "a calculated one from the Open Quantum Materials Database"}, "ground_state": {"method": "r²SCAN", "program": "dft", "energy_above_hull_meV_per_atom": 1, "magnetic_order": "none"}, "notes_on_the_results": {"notes": ["By Löwdin's projections, As's p orbital along the axis of Vzz holds 0.97 electrons, and the two across it 1.30 each on average. These counts move charge from anions to cations, so they compare only between sites with like neighbours, and to about 0.03 electron. In our tests such counts followed large changes of a gradient, but not always those of about 10%.", "At Zr, P and S, a coarser mesh of k-points may change the gradient by up to a quarter, or by 0.04 × 10²¹ V/m² where it is small."]}, "run_times": {"this_property": ["r²SCAN single point with electric field gradients, 2 runs (6 atoms): 10 s (1,875 k-points) and 24 s (3,840 k-points) on 16 vCPUs (AMD EPYC).", "r²SCAN single point (6 atoms, 800 k-points): 28 s on 4 vCPUs (AMD EPYC).", "Together these used 11 vCPU-minutes."]}}